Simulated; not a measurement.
{"formula": "C10H14O3S2", "space_group": "P2_1", "property": "relaxed structure and formation energy", "method": {"name": "r²SCAN+rVV10", "program": "dft", "known_error": "On molecular and organic crystals with hydrogen in our tests, none with a Hubbard U, it put 14 formation energies 0.1 eV per atom below their measured enthalpies, and made volumes 5% too small, on average. Its competing phases and elements may have used any of our builds. Put on one zero, their energies agreed within 0.13 meV per atom in nine of ten, but about one magnetic run in fifty ended in another state."}, "notes": ["The hull is built from a list of measured and predicted phases of these elements, in the same method. Most of those were relaxed by a learned potential and then loosely by DFT, which in a few left the potential's cell as it was.", "The formation energy leaves out zero-point energy, which matters with so much hydrogen.", "The cohesive energy is relative to free atoms, and not to free molecules.", "An organic compound can lie far above the hull and still keep, since its bonds change only over high barriers.", "The groups are judged by their atoms' distances, and leave out bonds to metals.", "A label such as C1 counts that element's sites, in the structure's order.", "The formation energy is relative to graphite, H₂ molecules, O₂ molecules and orthorhombic S₈.", "Our list of phases has no other structure of this formula, so none was compared.", "In a crystal of molecules, the gap in r²SCAN+rVV10 was typically 35 to 45% narrower than by G₀W₀ in our tests."], "structure": {"cell": {"a": 5.151, "b": 9.799, "c": 10.791, "beta": 95.98}, "sites": [["C", "2a", 0.0216, 0, 0.1051], ["C", "2a", 0.1079, 0.9138, 0.2189], ["C", "2a", 0.0818, 0.7215, 0.7453], ["C", "2a", 0.2239, 0.9969, 0.3294], ["C", "2a", 0.2616, 0.8356, 0.7198], ["C", "2a", 0.2731, 0.9589, 0.8058], ["C", "2a", 0.3475, 0.0864, 0.737], ["C", "2a", 0.3902, 0.4393, 0.3864], ["C", "2a", 0.4221, 0.5616, 0.3347], ["C", "2a", 0.4305, 0.8285, 0.6325], ["H", "2a", 0.0968, 0.2602, 0.2195], ["H", "2a", 0.0583, 0.436, 0.9726], ["H", "2a", 0.0558, 0.3521, 0.7568], ["H", "2a", 0.0812, 0.9768, 0.8386], ["H", "2a", 0.178, 0.0634, 0.0745], ["H", "2a", 0.1806, 0.1095, 0.6675], ["H", "2a", 0.2574, 0.8434, 0.1926], ["H", "2a", 0.2357, 0.4207, 0.4453], ["H", "2a", 0.2847, 0.9309, 0.4086], ["H", "2a", 0.2949, 0.6474, 0.3486], ["H", "2a", 0.3957, 0.054, 0.3076], ["H", "2a", 0.4102, 0.8597, 0.9543], ["H", "2a", 0.4398, 0.7379, 0.5752], ["H", "2a", 0.5073, 0.1786, 0.8867], ["O", "2a", 0.2521, 0.7075, 0.9877], ["O", "2a", 0.3768, 0.2001, 0.8168], ["O", "2a", 0.4661, 0.9396, 0.9094], ["S", "2a", 0.0049, 0.6139, 0.6105], ["S", "2a", 0.243, 0.6154, 0.874]], "relaxed_in": "r²SCAN+rVV10", "before_relaxation": {"source": "a measured one from the Crystallography Open Database", "space_group": "P2_1", "cell": {"a": 5.263, "b": 10.036, "c": 11, "beta": 97.18}, "sites": [["C", "2a", 0.0065, 0, 0.096], ["C", "2a", 0.091, 0.9057, 0.202], ["C", "2a", 0.0952, 0.7047, 0.7476], ["C", "2a", 0.2055, 0.9791, 0.318], ["C", "2a", 0.2737, 0.8157, 0.7167], ["C", "2a", 0.2845, 0.9422, 0.7958], ["C", "2a", 0.3539, 0.0632, 0.7221], ["C", "2a", 0.3912, 0.4129, 0.3932], ["C", "2a", 0.4193, 0.5345, 0.3472], ["C", "2a", 0.4333, 0.8048, 0.6303], ["H", "2a", 0.052, 0.2463, 0.219], ["H", "2a", 0.052, 0.4533, 0.963], ["H", "2a", 0.062, 0.3463, 0.785], ["H", "2a", 0.118, 0.9593, 0.823], ["H", "2a", 0.143, 0.0623, 0.077], ["H", "2a", 0.218, 0.0803, 0.666], ["H", "2a", 0.226, 0.8493, 0.177], ["H", "2a", 0.249, 0.3963, 0.442], ["H", "2a", 0.251, 0.9173, 0.387], ["H", "2a", 0.31, 0.6073, 0.362], ["H", "2a", 0.34, 0.0293, 0.307], ["H", "2a", 0.438, 0.8683, 0.939], ["H", "2a", 0.441, 0.7283, 0.582], ["H", "2a", 0.483, 0.1683, 0.86], ["O", "2a", 0.283, 0.7031, 0.9863], ["O", "2a", 0.3873, 0.1801, 0.7955], ["O", "2a", 0.4777, 0.9302, 0.9], ["S", "2a", 0.0178, 0.5911, 0.6192], ["S", "2a", 0.2574, 0.607, 0.878]]}}, "values": {"formation_energy_eV_per_atom": -0.209, "energy_above_hull_meV_per_atom": 211, "cohesive_energy_eV_per_atom": 4.5, "band_gap_eV": 2.75, "gap_is_direct": false, "least_direct_gap_eV": 2.92, "density_g_per_cm3": 1.51, "volume_Å3_per_atom": 9.34, "magnetic_order": "none", "covalent_groups_of_non_metals_per_formula_unit": {"C10H14O3S2": 1}, "dimensions_of_bonding": 0, "is_polar": true, "nearest_neighbours_Å": {"H–O": 0.98, "C–H": 1.08, "C–C": 1.34, "O–S": 1.52, "C–S": 1.8}, "neighbours": {"C1 and C4": "2 H at 1.09 to 1.10 Å (107 to 109° apart), 1 C at 1.51 to 1.52 Å and 1 S at 1.80 to 1.81 Å (C–C–S 114°)", "C2": "2 H at 1.09 Å (107° apart) and 2 C at 1.51 and 1.52 Å (C–C–C 113°)", "C3": "1 H at 1.10 Å, 1 C at 1.50 Å and 2 S at 1.81 and 1.86 Å", "C5": "3 C (1 at 1.35, 1 at 1.50 and 1 at 1.52 Å)", "C6 and C7": "1 H at 1.10 Å, 1 O at 1.41 to 1.43 Å and 2 C at 1.50 to 1.52 Å", "C8 and C10": "1 H at 1.08 to 1.09 Å and 2 C at 1.34 to 1.45 Å (C–C–C 120 to 122°)", "C9": "1 H at 1.09 Å and 2 C at 1.34 and 1.50 Å (C–C–C 120°)", "H1, H2, H3, H4, H5, H6, H7, H8, H9, H10, H11 and H13": "1 C at 1.08 to 1.10 Å", "H12 and H14": "1 O at 0.98 Å, facing 1 O at 1.75 to 1.76 Å (O–H···O 158 to 161°)", "O1": "1 S at 1.52 Å", "O2 and O3": "1 H at 0.98 Å and 1 C at 1.41 to 1.43 Å", "S1": "2 C at 1.81 Å (100° apart)", "S2": "1 O at 1.52 Å and 2 C at 1.80 and 1.86 Å"}, "lowest_mixture_of_other_formulas": [{"formula": "CH4", "space_group": "I-43m", "share_of_atoms": 0.345, "formation_energy_eV_per_atom": -0.258, "structure_is_from": "the Materials Project"}, {"formula": "H2O", "space_group": "R-3", "share_of_atoms": 0.31, "formation_energy_eV_per_atom": -1.067, "structure_is_from": "the Materials Project"}, {"formula": "C", "share_of_atoms": 0.276}, {"formula": "S", "share_of_atoms": 0.069}], "energy_above_that_mixture_meV_per_atom": 211}, "measured": ["Measured at 153 K: a = 5.263 Å, b = 10.036 Å, c = 11.000 Å and β = 97.18° (Journal of the Chemical Society, Perkin Transactions 1, 2001; COD 7213519). The relaxed volume is 6.0% smaller. In the measured cell, the relaxed fractional coordinates put every atom but H within 0.25 Å of its measured place, and every H within 0.36 Å. A measured place of H is often rough, above all where it was found with X-rays, which hardly see H and put it too near the atom that it is bonded to."], "notes_on_the_results": {"notes": ["DFT reaches this structure both by itself and after a learned potential has taken the relaxation's first steps. No distortion of lower symmetry was looked for, except any that an order of spins or orbitals brings, so the crystal may be unstable against one.", "Its volume ends 6% smaller than in the measured structure from which it began. The calculation leaves out thermal and zero-point expansion.", "The strongest bonds, judged by their lengths, form separate C₁₀H₁₄O₃S₂ groups, and the shortest contact between those is H–O at 1.76 Å. Between atoms other than H it is O–O at 2.70 Å.", "No moments survive from a start with parallel spins.", "The band gap is indirect, from the zone-boundary point k = (0.5, 0, 0) to a point near k = (0.08, 0, −0.3). The least direct gap lies at the zone-boundary point k = (0.5, 0, −0.5). Here k is in the reciprocal axes of the conventional cell."]}, "run_times": {"relaxation_and_ground_state": ["The learned potential PET-MAD, first guess at the structure, which DFT may not use (58 atoms): 34 s on 4 vCPUs (AMD EPYC).", "r²SCAN+rVV10 single point, 2 runs (58 atoms, 16 k-points, spin-polarised): 13 to 15 s each on 16 vCPUs (AMD EPYC).", "r²SCAN+rVV10 relaxation, 4 runs (58 atoms): from 22 s (12 k-points, 8 steps) to 39 s (16 k-points, 14 steps) on 16 vCPUs (AMD EPYC), summing to 1.9 min.", "r²SCAN+rVV10 single point with band energies, 2 runs (58 atoms, 20 k-points): 14 s (bands at 20 k-points) and 30 s (bands at 55 k-points) on 16 vCPUs (AMD EPYC).", "Together these used 51 vCPU-minutes."]}}